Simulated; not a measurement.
{"formula": "C10H18Cu2N4O10", "space_group": "P-1", "property": "band gap and magnetic moments under pressure", "method": {"name": "r²SCAN+rVV10, from cells of slightly less and more volume with the shape and atoms relaxed, at 0 K", "program": "dft", "known_error": "In our tests of r²SCAN on nine mostly stiff crystals without moments, the gap's dE/d ln V was on average 1.0 eV from the measured one and its dE/dP 7 meV per GPa, though a soft crystal's error per GPa can be many times that, and those tests say nothing of a magnet's slopes."}, "notes": ["Its molecules, chains or layers are only weakly bound to one another, so the modulus, and any slope per GPa, is rough.", "The remaining notes are on the crystal's structure and ground state.", "r²SCAN binds monovalent Cu in oxides too weakly against divalent Cu and the metal, by about 0.1 eV for each Cu atom in our test against measurement. So it makes Cu₂O unstable against CuO and Cu, though the real one is stable.", "Without a U, the gap in r²SCAN+rVV10 of a compound with moments on an open d shell can be several times too narrow.", "r²SCAN+rVV10 can choose the wrong magnetic order, or give one to a crystal that really has none."], "caution": "Some of these results are doubtful; see the notes after them.", "structure": {"cell": {"a": 7.155, "b": 7.398, "c": 7.615, "alpha": 89.85, "beta": 77.56, "gamma": 81.79}, "sites": [["N", "2i", 0.0285, 0.2723, 0.1826], ["N", "2i", 0.382, 0.6568, 0.8007], ["H", "2i", -0.0376, 0.2915, 0.3154], ["H", "2i", 0.082, 0.3891, 0.1419], ["H", "2i", 0.1406, 0.1674, 0.1645], ["H", "2i", 0.1512, 0.6153, 0.3798], ["H", "2i", 0.1807, 0.0276, 0.4223], ["H", "2i", 0.1982, 0.4809, 0.5256], ["H", "2i", 0.3861, 0.6733, 0.6671], ["H", "2i", 0.385, 0.5199, 0.8235], ["H", "2i", 0.5043, 0.6901, 0.8322], ["Cu", "2i", 0.1545, 0.7974, 0.9605], ["C", "2i", 0.1571, 0.1885, 0.7374], ["C", "2i", 0.3214, 0.0183, 0.4559], ["C", "2i", 0.339, 0.0963, 0.6163], ["C", "2i", 0.4545, 0.8364, 0.1676], ["C", "2i", 0.4804, 0.9223, 0.3379], ["O", "2i", 0.0811, 0.3429, 0.7016], ["O", "2i", 0.0829, 0.0923, 0.8643], ["O", "2i", 0.241, 0.586, 0.4586], ["O", "2i", 0.2918, 0.8916, 0.1273], ["O", "2i", 0.4135, 0.278, 0.9185]], "relaxed_in": "r²SCAN+rVV10", "starting_structure": "a measured one from the Crystallography Open Database"}, "values": {"gap_slope_with_pressure_meV_per_GPa": -11.4, "gap_slope_with_log_volume_eV": 0.27, "least_direct_gap_slope_with_log_volume_eV": -0.54, "log_moment_slope_with_log_volume": 0.02, "hydrostatic_bulk_modulus_GPa": 23.6}, "ground_state": {"method": "r²SCAN+rVV10", "program": "dft", "energy_above_hull_meV_per_atom": 117, "band_gap_eV": 1.75, "magnetic_order": "ferromagnetic", "kind_of_order_is_decided_in_this_method": false}, "notes_on_the_results": {"notes": ["With 2% less and more volume (steps of 0.02 in ln V), and the shape and atoms relaxed, in the same magnetic order, the pressure changes by +0.50 and −0.44 GPa, which is a bulk modulus of 23.6 GPa. Each 1% of volume changes a by 0.41%, b by 0.52% and c by 0.14%, and the angles too.", "The r²SCAN+rVV10 gap changes by −5 meV when squeezed and by +5 meV when stretched, so dE/d ln V is 0.27 eV and dE/dP is −11.4 meV per GPa.", "The least direct gap changes by +11 meV when squeezed and by −10 meV when stretched, so its dE/d ln V is −0.54 eV and its dE/dP is 23.0 meV per GPa.", "The integral of the spin density's size, which is 0.05 μB per atom, changes by −0.05% when squeezed and by +0.05% when stretched, so d ln m/d ln V is 0.02. The net moment doesn't change.", "A slope of under 1 eV in the volume is within the method's error, so even its sign is unsure.", "The remaining notes are on the crystal's structure and ground state.", "The magnetic order is undecided, since the lowest states are too close to rank with confidence.", "The gap depends on the order: in r²SCAN+rVV10 and on the same k-points, another state, with opposed spins and no net moment, has a gap that is 0.09 eV wider."]}, "run_times": {"this_property": ["r²SCAN+rVV10 relaxation in a fixed cell, 11 runs (44 atoms, 120 k-points, spin-polarised): from 96 s (8 steps) to 2.6 min (9 steps) on 16 vCPUs, summing to 22 min.", "r²SCAN+rVV10 single point with band energies, 3 runs (44 atoms, 120 k-points, bands at 53 k-points, spin-polarised): 37 to 53 s each on 16 vCPUs (AMD EPYC), summing to 2.3 min.", "Together these used 6.5 vCPU-hours."]}}